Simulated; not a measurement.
{"formula": "Na2FeH2F8", "space_group": "C2/m", "property": "magnetic ground state among collinear orders", "method": {"name": "r²SCAN+U (U = 2.5 eV on Fe)", "program": "dft", "known_error": "On oxides and halides with a U in our tests, it told rightly whether a magnet has a net moment or is an antiferromagnet in 158 of 184, missed measured ordered moments by 0.3 μB on average, and gave an order to 10 of 11 that really have none. Its competing phases and elements may have used any of our builds. Put on one zero, their energies agreed within 0.13 meV per atom in nine of ten, but about one magnetic run in fifty ended in another state."}, "notes": ["The moments are spins alone, and a site's is that within a sphere whose radius is about 0.4 of its atom's shortest bond.", "A label such as F1 counts that element's sites, in the structure's order.", "In our tests on five chlorides and bromides, the gap in r²SCAN with a U was up to 1.5 eV too narrow. We have tested no fluoride, whose gap may be several eV too narrow."], "caution": "Some of these results are doubtful; see the notes after them.", "structure": {"cell": {"a": 7.413, "b": 7.777, "c": 5.422, "beta": 115.45}, "sites": [["Na", "4g", 0, 0.2604, 0], ["Fe", "2c", 0, 0, 0.5], ["H", "4i", 0.3414, 0, 0.2691], ["F", "4i", 0.1467, 0, 0.2708], ["F", "4i", 0.457, 0, 0.2273], ["F", "8j", 0.158, 0.1624, 0.7199]], "relaxed_in": "r²SCAN+U (U = 2.5 eV on Fe)", "starting_structure": "a calculated one, made by putting other elements into a structure from the Materials Project or the Crystallography Open Database and relaxing it with the learned potential PET-OMat"}, "values": {"magnetic_order": "ferromagnetic", "kind_of_order_is_decided_in_this_method": false, "net_moment_μB_per_formula_unit": 4.0, "magnetisation_T": 0.33, "site_moments_μB": {"Fe": 3.3, "F1": 0.1}, "list_of_orders": [{"order": "spins opposed in all of the Fe–Fe pairs at 5.37 Å and all at 5.42 Å", "energy_meV_per_magnetic_atom": -0.1}, {"order": "parallel spins", "energy_meV_per_magnetic_atom": 0}, {"order": "spins opposed in half of the Fe–Fe pairs at 5.37 Å and all at 5.42 Å", "energy_meV_per_magnetic_atom": 0.0}, {"order": "spins opposed in half of the Fe–Fe pairs at 5.37 Å and none at 5.42 Å", "energy_meV_per_magnetic_atom": 0.2}]}, "ground_state": {"method": "r²SCAN+U", "program": "dft", "energy_above_hull_meV_per_atom": 0}, "notes_on_the_results": {"notes": ["By their coarse meshes of k-points, the list's energies can be several meV off.", "The lowest orders that were compared lie within 1 meV per magnetic atom of each other, so in this method the crystal would order only below about 10 K, if at all, unless other pairs of spins couple more strongly.", "The magnetic order is undecided, since the lowest states are too close to rank with confidence. One of them has opposed spins and no net moment, and the values are for another.", "No state is clearly lower than this one, of those found from seven collinear starts. The list's distances and energies, per Fe, are from rougher runs with fewer k-points, on the structure relaxed from parallel spins. With the full k-points, and relaxed only where that promised a gain, the best other state lies 0.1 meV per Fe lower. That is so slight that parallel spins are shown by convention. The gap depends on the order: in r²SCAN+U and on the same k-points, another state, with opposed spins and no net moment, has a gap that is 0.09 eV wider. In the rougher runs, an opposed order at +0.6 meV per Fe has a gap in r²SCAN+U that is 0.14 eV wider than parallel spins'. The list leaves out further states, from +0.3 up.", "The electrons with a U may settle in several states, and this is the lowest that a search found in this cell."]}}